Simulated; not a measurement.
{"formula": "KPO2NH", "space_group": "R-3", "property": "surface energy and band edges", "of": {"face": "(1 0 -1 1)", "termination": "O, with KO at 0.86 Å beneath it as cut"}, "method": {"name": "r²SCAN on a slab, with HSE06 for the band edges that are marked so", "program": "dft", "known_error": "In our tests on ten faces, ionisation energies were on average 0.4 eV off in HSE06 and 0.8 in r²SCAN, and up to 1.1 and 1.7 too low (MgO), and seven faces' affinities 0.3 and 0.4 eV off on average, and up to 0.9 and 1.2; the surface energy is untested."}, "notes": ["The band edges are the crystal's own, and leave out the face's states in the gap.", "The cut parts a slightly buckled plane of atoms, and a face that ends in the whole plane can have very different values.", "The cut breaks 19.1 K–O (2.75 to 3.25 Å) and 3.2 K–N (2.96 Å) bonds per nm², for the two new faces together.", "The slab is bare and stoichiometric. A learned potential (PET-OMat) chose its cut and starting positions, from which r²SCAN relaxed it, with its middle held. A reconstruction may have been missed.", "The remaining notes are on the crystal's structure and ground state.", "The gap in r²SCAN is typically 20 to 30% too narrow, by our tests."], "caution": "Some of these results are doubtful; see the notes after them.", "structure": {"cell": {"a": 12.641, "c": 10.174}, "sites": [["K", "18f", 0.0376, 0.2636, 0.0902], ["P", "18f", 0.0229, 0.1472, 0.6976], ["O", "18f", 0.029, 0.1749, 0.8411], ["O", "18f", 0.0392, 0.2437, 0.6], ["N", "18f", 0.0211, 0.1332, 0.3379], ["H", "18f", 0.0284, 0.1696, 0.43]], "relaxed_in": "r²SCAN", "starting_structure": "a calculated one from the Materials Project", "slab": {"atoms": 108, "thickness_A": 22.4, "surface_cell": {"a": 8.05, "b": 8.05, "gamma": 103.5}}}, "values": {"surface_energy_J_per_m2": 0.38, "ionisation_energy_eV": 6.82, "electron_affinity_eV": 0.75, "ionisation_energy_hse06_eV": 7.62, "electron_affinity_hse06_eV": 0.48, "gap_at_face_eV": 5.54, "filled_surface_states_above_valence_top_eV": 0.28, "empty_surface_states_below_conduction_bottom_eV": 0.25, "tensile_surface_stress_averaged_over_directions_N_per_m": -0.2, "outer_atoms_move_out_from_slab_middle_A": {"O": -0.09}}, "ground_state": {"method": "r²SCAN", "program": "dft", "energy_above_hull_meV_per_atom": 0, "magnetic_order": "none"}, "notes_on_the_results": {"notes": ["The lowest of the face's empty states lies only 1.00 eV under the vacuum level, and so may reach well outside the face.", "The gap is wider than any in our tests, so the band edges may be off by more than in those.", "Another cut of this face gives 0.44 J/m²."]}, "run_times": {"this_property": ["The learned potential PET-OMat, first guess at the structure, which DFT may not use (36 atoms): 10 s on 4 vCPUs (Intel Xeon).", "The learned potential PET-OMat, screening and relaxations of candidate slabs, 4 runs: from 2.1 min (at most 128 atoms, 1 face) to 8.8 min (at most 200 atoms, 6 faces) on 16 vCPUs, summing to 20 min.", "r²SCAN relaxation in a fixed cell, 7 runs (4 k-points, cell with vacuum): from 19 s (72 atoms, 5 steps) to 84 s (216 atoms, 5 steps) on 16 vCPUs (Intel Xeon), summing to 6.2 min.", "r²SCAN single point, 11 runs (cell with vacuum): from 11 s (72 atoms, 4 k-points) to 75 s (216 atoms, 4 k-points) on 16 vCPUs (Intel Xeon), summing to 6.3 min.", "r²SCAN single point, 3 runs (36 atoms): from 12 s (32 k-points) to 20 s (36 k-points) on 4 vCPUs, summing to 47 s.", "r²SCAN single point (72 atoms, 9 k-points, cell with vacuum): 14 s on 16 vCPUs (AMD EPYC).", "r²SCAN single point with band energies, 4 runs (cell with vacuum): from 64 s (108 atoms, 9 k-points, bands at 17 k-points) to 2.3 min (108 atoms, 9 k-points, bands at 20 k-points) on 16 vCPUs, summing to 6.8 min.", "r²SCAN single point with band energies (36 atoms, 3×3×3 k-mesh, bands at 1 k-point): 12 s on 4 vCPUs (Intel Xeon).", "HSE06 single point with band energies (36 atoms, 3×3×3 k-mesh, bands at 1 k-point): 22 s on 16 vCPUs (AMD EPYC).", "HSE06 single point, 4 runs (cell with vacuum): from 38 s (72 atoms, 4 k-points) to 1.8 min (144 atoms, 1 k-point) on 16 vCPUs, summing to 4.9 min.", "r²SCAN relaxation in a fixed cell (72 atoms, 4 k-points, cell with vacuum, 6 steps): 4 s on one H100 GPU.", "Together these used 12 vCPU-hours and 4 s of an H100.", "These runs were for 4 cuts of its faces together."]}}